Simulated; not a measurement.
{"formula": "V2Ni9Sn", "space_group": "P4/mmm", "property": "Mössbauer parameters", "of": {"nucleus": "119Sn"}, "method": {"name": "r²SCAN", "program": "dft", "known_error": "In our tests its isomer shifts missed 27 measured ones by 0.12 mm/s on average, and its splittings were typically a quarter off, and too large for tin(II)."}, "notes": ["The parameters are for atoms at rest. Velocities are for the γ ray of 23.87 keV. The splitting has the sign of eQVzz, for the excited level's tabulated quadrupole moment Q of −132 mb (Stone, IAEA, INDC(NDS)-0833, 2021).", "The hyperfine field rests on the calculated magnetic order, leaves out its orbital and dipolar parts, and isn't given as a value. At Sb in Pd₂MnSb it was 15% too large (Phys. Rev. C 13, OSTI 7362589).", "The isomer shift is against CaSnO₃ or SnO₂, from the density at the nucleus by a straight line that is fitted to the measured shifts of 27 sites. How well it ranks similar crystals hasn't been tested.", "Spin–orbit coupling is left out, which can move the gradients at and beside Sn. In our tests it moved some heavy elements' by next to nothing, and Bi's in Bi₂Se₃ by over half.", "The gradients are those of the magnetic state, whose order, uneven filling of the orbitals or slight distortion can give a site a gradient or an asymmetry that the structure's symmetry forbids.", "The remaining notes are on the crystal's structure and ground state.", "r²SCAN can give a metal moments that are too large, or that the real one lacks, and can choose the wrong order."], "caution": "The crystal's structure or ground state is in some doubt; see the notes after the results.", "structure": {"cell": {"a": 3.58, "c": 10.734}, "sites": [["V", "2g", 0, 0, 0.3362], ["Ni", "1c", 0.5, 0.5, 0], ["Ni", "2e", 0, 0.5, 0.5], ["Ni", "2h", 0.5, 0.5, 0.3404], ["Ni", "4i", 0, 0.5, 0.1819], ["Sn", "1a", 0, 0, 0]], "relaxed_in": "r²SCAN", "starting_structure": "a calculated one from the Alexandria database"}, "values": {"sites": {"Sn": {"isomer_shift_mm_per_s": 1.35, "quadrupole_splitting_mm_per_s": -0.15, "Vzz_1e21_V_per_m2": 1.86, "asymmetry": 0, "Vzz_axis": "along c", "contact_hyperfine_field_T": null}}}, "ground_state": {"method": "r²SCAN", "program": "dft", "energy_above_hull_meV_per_atom": 34, "magnetic_order": "ferromagnetic", "kind_of_order_is_decided_in_this_method": false}, "notes_on_the_results": {"notes": ["At Sn the calculation gives a contact hyperfine field of −3.7 T, counted as positive along the crystal's net spin moment.", "By Löwdin's projections, Sn's valence shell holds 1.45 s and 3.18 p electrons, of which the p orbital along the axis of Vzz holds 1.11 electrons, and the two across it 1.04 each on average. These counts move charge from anions to cations, so they compare only between sites with like neighbours, and to about 0.03 electron. In our tests an imbalance of under 0.2 electron followed the gradient poorly. In a few test crystals an s electron was worth about +3.6 mm/s of shift, and a p electron −0.4.", "The remaining notes are on the crystal's structure and ground state.", "The magnetic order is undecided, since the lowest states are too close to rank with confidence."]}, "run_times": {"this_property": ["r²SCAN single point with electric field gradients, 2 runs (12 atoms, spin-polarised): 50 s (600 k-points) and 91 s (1,296 k-points) on 16 vCPUs (Intel Xeon).", "r²SCAN single point (12 atoms, 800 k-points, spin-polarised): 99 s on 16 vCPUs (Intel Xeon).", "Together these used 64 vCPU-minutes."]}}